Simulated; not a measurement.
{"formula": "Ti2V3Ru", "space_group": "R-3m", "property": "Mössbauer parameters", "of": {"nucleus": "99Ru"}, "method": {"name": "r²SCAN", "program": "dft", "known_error": "In our tests its isomer shifts missed 11 measured ones by 0.06 mm/s on average, of a range of 1.9."}, "notes": ["The parameters are for atoms at rest. Velocities are for the γ ray of 89.4 keV. The coupling is eQVzz, for the excited level's tabulated quadrupole moment Q of +231 mb (Stone, IAEA, INDC(NDS)-0833, 2021).", "The isomer shift is against Ru metal, from the density at the nucleus by a straight line that is fitted to the measured shifts of 11 sites. Four of those are complex ions, which we calculated in salts of our own choice. We haven't compared this nucleus's calculated couplings with measured ones."], "values": {"sites": {"Ru": {"isomer_shift_mm_per_s": 0.42, "quadrupole_coupling_mm_per_s": 0.69, "Vzz_1e21_V_per_m2": 8.9, "asymmetry": 0, "Vzz_axis": "along c"}}}, "structure": {"cell": {"a": 5.034, "c": 12.107}, "sites": [["Ti", "6c", 0, 0, 0.3752], ["V", "9d", 0.5, 0, 0.5], ["Ru", "3a", 0, 0, 0]], "relaxed_in": "r²SCAN", "starting_structure": "a guess, made by putting other elements into a known structure and scaling its cell"}, "ground_state": {"method": "r²SCAN", "program": "dft", "energy_above_hull_meV_per_atom": 32, "magnetic_order": "none"}, "notes_on_the_results": {"notes": ["By Löwdin's projections, Ru's d orbitals hold 7.40 electrons, and dxy + dx²−y² − (dxz + dyz)/2 − dz² is −0.01, with z along the axis of Vzz. These counts move charge from anions to cations, so they compare only between sites with like neighbours, and to about 0.03 electron. A positive imbalance makes Vzz more positive, but uneven p orbitals, which aren't counted, often outweigh it."]}, "run_times": {"this_property": ["r²SCAN single point with electric field gradients (6 atoms, 17×17×17 k-mesh): 14 s on 16 vCPUs (AMD EPYC).", "r²SCAN single point with electric field gradients (6 atoms, 13×13×13 k-mesh): 36 s on 4 vCPUs (Intel Xeon).", "r²SCAN single point (6 atoms, 1,024 k-points): 21 s on 4 vCPUs (Intel Xeon).", "Together these used 7.5 vCPU-minutes."]}}